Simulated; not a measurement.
{"formula": "SrPt3Si", "space_group": "C2/m", "property": "orbital make-up of the electronic states", "method": {"name": "r²SCAN, with Löwdin's projections of the states", "program": "our DFT code", "known_error": "In our tests on 61 crystals, our DFT code and VASP agreed within 0.05 eV on a centre and 1 point on a share nine times in ten, but another choice of orbitals often changes a share by 10 to 60% of itself, and typically moves a centre by 0.1 eV, or by 0.3 for an early metal's d and 0.7 for a metal's p."}, "notes": ["Our DFT code projects the states on free atoms' orbitals, made orthogonal by Löwdin's method, and our own script averages over energy, so counts and shares are approximate.", "A shell's centre is the mean energy of the middle 80% of its filled states, over all its element's atoms, and its marks are the means around their 10% and 90% points. Its count includes its share of the bonds, so a formally empty shell has one too.", "Energies are from the Fermi level, and states are counted down to −12 eV, or −17 for Si 3p. A shell may have gaps between its marks, so its centre is a mean and needn't be a level. Weight in a distant band can pull a mark far out, and the centre too.", "Densities of states are of both spins, and are converged to about 5%, except beside narrow peaks and in dips. Those at the Fermi level are averaged over about 0.1 eV, so beside a steep edge they take in its tail.", "The rest of the states lies in shells that aren't named, such as most elements' outer s, or in no orbital, as between the atoms. Most metals' empty p shells aren't projected on, so their neighbours' counts and shares take in part of that weight.", "The empty d shell of Sr is projected on for the shares, and not for the counts.", "The d shell of Sr is wide enough to take in part of the neighbours' states, so its weight at the Fermi level can be too high.", "These states are calculated without spin–orbit coupling, which would split Pt 5d."], "values": {"filled_shells": {"Pt 5d": {"electrons_per_atom": 9.1, "centre_eV": -3.56, "lower_mark_eV": -5.7, "upper_mark_eV": -1.7}, "Si 3p": {"electrons_per_atom": 2.9, "centre_eV": -4.75, "lower_mark_eV": -7.1, "upper_mark_eV": -0.9}}, "states_at_the_fermi_level_per_eV_per_atom": 0.38, "mean_states_per_eV_per_atom_in_ranges_from_the_fermi_level": {"−1.5 to 0 eV": 0.41, "−0.3 to 0 eV": 0.33, "0 to 0.3 eV": 0.4, "0 to 1.5 eV": 0.41}, "shares_at_the_fermi_level_percent": {"Pt 5d": 48, "Si 3p": 19, "Sr 4d": 12, "the rest": 21}, "states_at_the_fermi_level_per_eV_per_atom_of_its_element": {"Sr 4d": 0.22, "Pt 5d": 0.3, "Si 3p": 0.36}}, "structure": {"cell": {"a": 11.709, "b": 5.838, "c": 5.4, "beta": 92.33}, "sites": [["Sr", "4i", 0.1431, 0, 0.5001], ["Pt", "4e", 0.25, 0.25, 0], ["Pt", "4g", 0, 0.2268, 0], ["Pt", "4i", 0.3981, 0, 0.3598], ["Si", "4i", 0.3811, 0, 0.7839]], "relaxed_in": "r²SCAN", "starting_structure": "a calculated one from the Alexandria database"}, "ground_state": {"method": "r²SCAN", "program": "our DFT code", "energy_above_hull_meV_per_atom": 77, "magnetic_order": "none"}, "notes_on_the_results": {"notes": ["Within 1.5 eV of the Fermi level the density of states, per eV and atom and averaged over about 0.1 eV, is highest (0.87) at the lower end of that range. Within 1.5 eV of the Fermi level it is lowest (0.30) at −0.40 eV."]}, "run_times": {"this_property": ["Our DFT code, r²SCAN single point with density of states, 2 runs (10 atoms, 7×7×7 k-mesh, 2,028-point k-mesh for the density of states): 46 to 81 s each on 16 vCPUs.", "Of these, the runs added for the analysis of the shells (methods run: r²SCAN) used 12 vCPU-minutes.", "Of these, the runs added for the analysis of the Fermi level (methods run: r²SCAN) used 22 vCPU-minutes.", "A calculation may also rest on runs that weren't added for it."]}}